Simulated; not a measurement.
{"material": "amorphous SiO₂/largely crystalline HfO₂ with an oxide layer of 50% Sr and 50% Zr, at 10.9×10¹⁴ cations/cm²", "family": "thinner and thicker dipole layers between amorphous silica and largely crystalline hafnia", "design": {"dopant": "Zr", "codopant": "Sr", "share": 50, "cations": 12}, "added_cations_1e14_per_cm2": {"Sr": 5.44, "Zr": 5.44}, "method": "Learned potentials made this structure. NEP89 quenched the two films, and PET-MAD relaxed them, and then, with every mass set to 25 u, melted the middle of the stack at 5000 K, held it at 3200 K for 4.5 ps, cooled it to 1400 K in 9 ps and then to 100 K, and relaxed it. r²SCAN at 500 eV (PAW, Γ point, dipole correction) then relaxed it for up to 12 steps, towards 0.12 eV/Å. Atoms tagged 0 stayed where the potentials put them, and those tagged 2 moved as one body. The undoped stacks' and crystalline oxides' values were calculated beforehand in the DFT code, with the same PAW files. A threshold shift is the vacuum step of a blank, which is the same stack with a layer of HfO₂, less this stack's. The blank's layer has as many cations as this one. What HSE06 adds to the blank is taken from a blank with eight. No cell was tested for whether bonds still join the silica to the hafnia.", "check_against_measurements": "At this dose the method failed its check. With La, Al and Y, mean shifts from the blank were 0.37 V off, where predicting no shift gives 0.29, though the three came out in the measured order. From the stack with no layer, which wasn't the check's zero, they were 0.20 V off. The measured values were interpolated or scaled from other doses, and the other elements and quantities are unchecked at this one. Measured with Sr alone, in other stacks: the most negative of five caps of unknown dose (Kirsch et al., Applied Physics Letters, 2008), whose shifts were 0.25 to 0.6 V in size (Sivasubramani et al., VLSI Symposium 2007). No measured shift was compared for Zr.", "limits": "There is no silicon channel, gate metal or fixed charge, and the layer was put at the interface by hand. The potentials have no explicit long-range electrostatics. PET-MAD's energies favour large dipoles more than r²SCAN's do, so it probably exaggerates differences between layers. The slab's free faces can set its gap. The melt's height is fixed by an assumed volume for each oxide, which the added thickness mostly repeats.", "note": "This is one small glass. Its step scatters from glass to glass by 0.6 to 1.2 V, depending on the layer, so only the mean of many is a prediction. A state's shares are as the DFT code divides it among the atoms, and another division would give other shares.", "zero_of_the_shifts": "The blank only adds HfO₂ to HfO₂, which should shift nothing, yet its vacuum step lies 0.41 ± 0.05 V from that of the stack with no layer, for an unknown cause. So the zero of these shifts is unsure by about that much, and those from the blank were mostly more negative than the measured ones.", "threshold_shift_of_all_cells_V": {"mean": -0.906, "standard_error": 0.074, "cells": 127, "mean_from_the_stack_with_no_layer": -0.501}, "r2SCAN": {"vacuum_step_hafnia_less_silica_eV": -0.625, "slab_gap_eV": 4.341, "highest_filled_state_shares": {"Si": 0.0, "O": 0.94, "Hf": 0.02, "Zr": 0.02, "Sr": 0.02}, "lowest_empty_state_shares": {"Si": 0.01, "O": 0.53, "Hf": 0.25, "Zr": 0.06, "Sr": 0.15}, "threshold_shift_V": -1.227, "largest_force_left_eV_per_angstrom": 0.088, "dopants": {"Sr": {"effective_coordination_number": 5.47, "oxygen_bond_angstrom": 2.508, "share_of_its_oxygens_on_Si": 0.27, "share_of_its_oxygens_on_Hf": 0.6}, "Zr": {"effective_coordination_number": 5.53, "oxygen_bond_angstrom": 2.094, "share_of_its_oxygens_on_Si": 0.07, "share_of_its_oxygens_on_Hf": 0.79}}, "Si_O_Si_bridges": 45, "oxygens_on_one_Si": 6, "O_O_bonds": 0}, "structure_from_the_learned_potentials": {"cell_angstrom": [10.5, 10.5, 30.0], "elements": "Si O O O O O O Si O Si O O Si O Si Si O O O O O O O Si O Si Si Si O Si O O Si O Si O O O Si Si O O O O O O Si Si O O O O O O Si Si O O O O O Si Si O O O O Si O Si O Si Hf O O Hf O O Hf Hf Hf O O Hf O O Hf O O O O O O Hf Hf O O Hf O O O O O O O O Hf O O Hf O O Hf Hf O O Hf O O O O O O Hf O Hf O O O Hf O O O Hf Hf Hf Hf O O O O O Hf Hf Zr O O O O O O Zr O Sr Sr O Zr O O Sr Zr O O Sr Zr O O O O Sr Sr Zr O O", "tags": "111010101010111010011001010101100011111010010110000111001101001101000001211112221112221121212212111211121112221221221211222121111212212121212222111111111111111111111111111111", "positions_angstrom": [[5.382, 4.599, 13.018], [2.436, 10.346, 10.867], [1.354, 5.66, 13.482], [4.388, 4.452, 5.953], [4.423, 6.69, 10.054], [7.135, 4.186, 5.886], [2.237, 2.228, 11.678], [8.097, 5.47, 6.262], [7.73, 2.274, 11.969], [2.338, 1.19, 5.698], [6.378, 1.686, 9.675], [5.652, 2.505, 7.331], [5.751, 7.39, 9.483], [7.07, 6.474, 9.753], [8.738, 0.973, 12.116], [0.326, 8.301, 8.323], [8.308, 7.942, 11.779], [5.387, 7.601, 7.931], [7.51, 8.94, 6.864], [8.064, 10.363, 11.156], [2.27, 5.46, 11.015], [2.685, 3.723, 7.666], [7.8, 0.941, 7.455], [0.757, 2.515, 11.022], [9.202, 10.196, 5.309], [6.733, 2.848, 10.799], [0.176, 9.542, 5.64], [0.928, 5.408, 11.971], [9.549, 5.746, 5.561], [3.322, 1.198, 10.946], [10.238, 6.303, 11.315], [5.148, 8.707, 5.669], [6.307, 1.23, 8.102], [0.181, 9.492, 7.254], [1.838, 8.884, 10.858], [5.564, 3.661, 11.606], [9.585, 8.124, 9.385], [4.427, 5.931, 12.572], [7.358, 5.098, 8.97], [5.132, 10.328, 5.925], [6.831, 5.126, 13.47], [1.743, 5.409, 5.725], [5.978, 4.854, 8.167], [0.31, 3.868, 11.833], [0.517, 6.892, 7.532], [3.443, 1.807, 9.426], [3.516, 6.456, 11.345], [0.481, 6.482, 5.958], [0.49, 7.967, 5.173], [2.345, 2.781, 5.24], [3.814, 0.568, 5.38], [6.162, 8.765, 10.238], [1.636, 8.461, 9.296], [10.168, 1.41, 11.46], [2.765, 4.144, 6.095], [6.256, 7.944, 6.6], [7.683, 3.911, 9.994], [4.567, 3.918, 14.214], [8.501, 5.274, 7.837], [4.655, 0.918, 11.755], [6.557, 0.323, 5.262], [7.849, 10.387, 6.193], [7.127, 9.091, 11.5], [2.83, 7.906, 11.728], [1.267, 0.123, 5.068], [0.971, 2.588, 9.411], [5.297, 0.058, 7.551], [2.272, 2.344, 8.411], [1.971, 1.234, 7.281], [5.749, 4.013, 6.777], [7.004, 6.656, 5.982], [9.723, 7.798, 10.981], [9.945, 2.18, 24.497], [6.648, 0.441, 21.123], [4.597, 3.964, 21.198], [0.526, 5.718, 20.809], [9.799, 7.345, 20.899], [3.547, 3.929, 24.923], [2.105, 7.428, 23.402], [4.696, 5.677, 24.49], [3.136, 3.917, 19.787], [8.604, 2.295, 16.162], [4.349, 9.732, 19.586], [9.943, 5.68, 24.505], [5.945, 5.678, 22.905], [5.987, 0.427, 24.871], [0.419, 2.15, 20.77], [1.856, 3.952, 21.328], [8.795, 7.431, 24.932], [7.09, 7.405, 21.242], [8.799, 0.436, 24.932], [1.806, 2.385, 19.255], [8.796, 3.928, 24.927], [4.694, 9.175, 24.495], [0.519, 9.168, 20.785], [0.695, 9.173, 22.92], [6.925, 2.67, 19.124], [8.428, 3.977, 19.652], [9.182, 7.531, 17.374], [0.738, 3.931, 24.87], [6.849, 8.737, 18.996], [1.973, 0.384, 21.063], [9.658, 2.412, 19.005], [3.223, 9.176, 23.108], [9.748, 9.109, 19.196], [3.899, 0.508, 17.208], [0.323, 8.92, 17.376], [8.474, 2.181, 23.108], [0.739, 0.43, 24.87], [7.36, 7.43, 23.398], [4.413, 5.379, 19.102], [3.547, 7.428, 24.922], [9.946, 9.179, 24.507], [5.749, 5.678, 20.72], [8.473, 9.182, 23.121], [3.219, 5.678, 23.106], [7.911, 0.361, 15.592], [0.702, 2.179, 22.914], [9.704, 5.506, 18.999], [9.923, 0.453, 20.996], [0.693, 5.682, 22.918], [3.226, 2.177, 23.113], [5.988, 3.934, 24.87], [5.814, 2.327, 20.769], [3.548, 0.426, 24.926], [10.449, 2.03, 17.012], [1.83, 7.432, 21.25], [4.28, 2.111, 19.432], [7.198, 5.639, 19.276], [7.361, 0.431, 23.404], [3.327, 1.132, 14.133], [8.472, 5.681, 23.117], [5.987, 7.424, 24.866], [5.814, 9.032, 20.74], [7.358, 3.931, 23.398], [2.847, 0.521, 19.095], [4.694, 2.178, 24.502], [1.925, 5.615, 19.334], [5.948, 2.184, 22.92], [7.138, 3.939, 21.289], [0.737, 7.43, 24.88], [5.948, 9.174, 22.913], [2.109, 3.928, 23.397], [2.11, 0.427, 23.399], [8.442, 7.391, 19.313], [4.56, 7.361, 20.745], [1.789, 8.914, 19.049], [1.074, 1.758, 15.371], [1.254, 7.042, 16.929], [0.563, 3.904, 16.878], [6.643, 0.495, 17.265], [5.027, 0.197, 13.685], [0.365, 8.814, 11.565], [8.209, 0.429, 19.102], [8.615, 3.621, 14.1], [4.152, 7.805, 17.52], [5.379, 9.38, 17.022], [6.907, 9.026, 15.694], [6.288, 9.178, 12.851], [7.722, 7.217, 14.275], [2.439, 0.28, 15.713], [4.227, 9.397, 15.144], [9.195, 5.603, 15.288], [5.593, 2.511, 16.955], [3.205, 7.284, 19.204], [1.314, 9.188, 15.538], [9.841, 3.94, 21.093], [8.806, 0.62, 13.675], [1.311, 0.434, 17.651], [2.297, 3.307, 13.993], [2.716, 7.319, 14.973], [10.273, 5.731, 16.91], [6.251, 1.307, 14.702], [9.485, 10.408, 16.772]]}, "structure_after_r2SCAN": {"cell_angstrom": [10.5, 10.5, 30.0], "elements": "Si O O O O O O Si O Si O O Si O Si Si O O O O O O O Si O Si Si Si O Si O O Si O Si O O O Si Si O O O O O O Si Si O O O O O O Si Si O O O O O Si Si O O O O Si O Si O Si Hf O O Hf O O Hf Hf Hf O O Hf O O Hf O O O O O O Hf Hf O O Hf O O O O O O O O Hf O O Hf O O Hf Hf O O Hf O O O O O O Hf O Hf O O O Hf O O O Hf Hf Hf Hf O O O O O Hf Hf Zr O O O O O O Zr O Sr Sr O Zr O O Sr Zr O O Sr Zr O O O O Sr Sr Zr O O", "tags": "111010101010111010011001010101100011111010010110000111001101001101000001211112221112221121212212111211121112221221221211222121111212212121212222111111111111111111111111111111", "positions_angstrom": [[5.378, 4.602, 13.027], [2.403, 10.346, 10.903], [1.399, 5.674, 13.357], [4.388, 4.452, 5.953], [4.449, 6.616, 10.03], [7.135, 4.186, 5.886], [2.246, 2.255, 11.631], [8.097, 5.47, 6.262], [7.759, 2.189, 11.863], [2.338, 1.19, 5.698], [6.361, 1.688, 9.656], [5.652, 2.505, 7.331], [5.752, 7.36, 9.47], [7.085, 6.469, 9.742], [8.764, 0.883, 11.946], [0.326, 8.301, 8.323], [8.309, 7.922, 11.726], [5.387, 7.601, 7.931], [7.51, 8.94, 6.864], [8.107, 10.309, 10.936], [2.239, 5.441, 10.888], [2.685, 3.723, 7.666], [7.8, 0.941, 7.455], [0.762, 2.51, 10.98], [9.202, 10.196, 5.309], [6.716, 2.827, 10.785], [0.176, 9.542, 5.64], [0.92, 5.389, 11.874], [9.549, 5.746, 5.561], [3.296, 1.195, 10.904], [10.217, 6.267, 11.229], [5.148, 8.707, 5.669], [6.307, 1.23, 8.102], [0.181, 9.492, 7.254], [1.837, 8.872, 10.84], [5.573, 3.621, 11.644], [9.578, 8.127, 9.357], [4.35, 5.862, 12.539], [7.36, 5.091, 8.97], [5.132, 10.328, 5.925], [6.818, 5.18, 13.417], [1.743, 5.409, 5.725], [5.978, 4.854, 8.167], [0.284, 3.854, 11.782], [0.517, 6.892, 7.532], [3.439, 1.783, 9.388], [3.491, 6.404, 11.282], [0.481, 6.482, 5.958], [0.49, 7.967, 5.173], [2.345, 2.781, 5.24], [3.814, 0.568, 5.38], [6.144, 8.752, 10.178], [1.645, 8.476, 9.273], [10.194, 1.374, 11.35], [2.765, 4.144, 6.095], [6.256, 7.944, 6.6], [7.664, 3.907, 9.998], [4.596, 3.972, 14.281], [8.501, 5.274, 7.837], [4.683, 0.905, 11.593], [6.557, 0.323, 5.262], [7.849, 10.387, 6.193], [7.157, 9.079, 11.396], [2.847, 7.874, 11.661], [1.267, 0.123, 5.068], [0.966, 2.61, 9.372], [5.297, 0.058, 7.551], [2.272, 2.344, 8.411], [1.971, 1.234, 7.281], [5.749, 4.013, 6.777], [7.004, 6.656, 5.982], [9.722, 7.775, 10.942], [9.807, 2.073, 24.003], [6.544, 0.338, 20.65], [4.479, 3.898, 20.704], [0.388, 5.598, 20.343], [9.656, 7.209, 20.393], [3.409, 3.822, 24.43], [1.966, 7.321, 22.908], [4.557, 5.57, 23.996], [3.016, 3.781, 19.311], [8.632, 2.278, 15.839], [4.386, 9.711, 18.977], [9.805, 5.572, 24.012], [5.807, 5.571, 22.411], [5.849, 0.32, 24.377], [0.304, 2.067, 20.293], [1.724, 3.811, 20.838], [8.657, 7.324, 24.438], [6.954, 7.303, 20.738], [8.66, 0.329, 24.438], [1.666, 2.265, 18.737], [8.658, 3.821, 24.433], [4.556, 9.068, 24.002], [0.429, 9.056, 20.313], [0.556, 9.066, 22.426], [6.798, 2.597, 18.663], [8.287, 3.884, 19.174], [9.205, 7.424, 16.851], [0.6, 3.824, 24.376], [6.772, 8.65, 18.49], [1.885, 0.282, 20.612], [9.558, 2.339, 18.553], [3.084, 9.069, 22.614], [9.662, 8.996, 18.738], [3.785, 0.498, 16.793], [0.286, 8.853, 16.942], [8.336, 2.074, 22.614], [0.6, 0.322, 24.376], [7.222, 7.323, 22.904], [4.267, 5.231, 18.559], [3.408, 7.32, 24.428], [9.807, 9.072, 24.013], [5.608, 5.6, 20.2], [8.335, 9.075, 22.627], [3.081, 5.571, 22.613], [7.84, 0.344, 15.318], [0.563, 2.071, 22.42], [9.596, 5.38, 18.498], [9.844, 0.354, 20.515], [0.555, 5.575, 22.424], [3.087, 2.07, 22.619], [5.85, 3.827, 24.376], [5.701, 2.235, 20.298], [3.409, 0.319, 24.432], [10.47, 1.95, 16.617], [1.689, 7.29, 20.749], [4.138, 1.99, 19.05], [7.077, 5.559, 18.768], [7.223, 0.324, 22.91], [3.422, 1.285, 13.988], [8.334, 5.574, 22.623], [5.848, 7.317, 24.372], [5.708, 8.916, 20.246], [7.22, 3.824, 22.904], [2.759, 0.411, 18.648], [4.555, 2.071, 24.009], [1.752, 5.422, 18.835], [5.809, 2.077, 22.426], [7.012, 3.86, 20.802], [0.599, 7.323, 24.386], [5.81, 9.067, 22.419], [1.971, 3.82, 22.904], [1.972, 0.32, 22.905], [8.364, 7.288, 18.774], [4.425, 7.281, 20.124], [1.75, 8.874, 18.631], [0.906, 1.558, 14.879], [1.391, 6.976, 16.735], [0.82, 3.777, 16.358], [6.519, 0.548, 16.914], [5.048, 0.22, 13.485], [0.369, 8.769, 11.543], [8.132, 0.349, 18.694], [8.626, 3.584, 13.827], [4.099, 7.688, 17.027], [5.294, 9.395, 16.789], [6.822, 9.036, 15.454], [6.33, 9.228, 12.732], [7.871, 7.202, 14.287], [2.363, 0.178, 15.283], [4.142, 9.392, 14.795], [9.363, 5.461, 15.003], [5.432, 2.571, 16.426], [3.014, 7.092, 18.582], [1.257, 9.03, 15.125], [9.696, 3.846, 20.627], [8.817, 0.417, 13.462], [1.261, 0.316, 17.177], [2.236, 3.379, 14.035], [2.888, 7.253, 14.723], [10.452, 5.582, 16.588], [6.314, 1.407, 14.36], [9.426, 10.357, 16.437]]}, "run_times": ["melt and quench of 2 cells with the learned potential PET-MAD, 64 runs (174 atoms): 2,868 to 5,263 s each on 4 vCPUs (AMD EPYC, Intel Xeon).", "r²SCAN relaxation, 127 runs (174 atoms): 126 to 1,047 s each on 16 vCPUs (AMD EPYC, Intel Xeon).", "HSE06 single point, 4 runs (174 atoms): 421 to 773 s each on 16 vCPUs (AMD EPYC)."]}